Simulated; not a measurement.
{"formula": "VOCl", "space_group": "Pmmn", "property": "lattice thermal conductivity", "of": {"temperature_K": 300}, "method": {"name": "the phonons' Boltzmann equation with three-phonon, four-phonon and isotope scattering but none by spins, and wave-like tunnelling between branches, on forces from r²SCAN+U+rVV10", "program": "The DFT code, phono3py 4.13 and FourPhonon 1.3, with our own scripts for the force constants", "known_error": "In our test of r²SCAN+rVV10 near 300 K on 14 crystals of layers or chains, and none of molecules, it was typically a factor of 1.4 from the measured value, and mostly too high. None of those was a metal or a magnet, or held hydrogen."}, "notes": ["The conductivity is a mean over directions, for the perfect lattice as it is at 0 K, whether or not that survives to this temperature.", "The force constants were fitted to the forces in 76 randomly displaced supercells, with Born charges found by perturbation theory with PBEsol+U, on the crystal as relaxed in that, with a U of 2.4 eV on V.", "Across weak bonds the value is the least sure: in three layered crystals, other random supercells moved it by 11 to 24%, and the ratio of the best direction to the worst by up to 37%.", "The strongest bonds set the cubic forces' share, which says little of a loosely held atom.", "The carriers' medians are weighted by the heat that each mode carries, and that of the free path needn't be the product of the other two. These medians follow whichever modes still carry the heat, so more scattering can raise them.", "The carriers' speed along a direction is only its part that way, and the figures that name no direction are of the mean.", "Branches are counted from the lowest at each wavevector.", "The phonons' mesh has 1,995 wavevectors, and a listed mode's share of the heat is that of all its equivalent wavevectors together. The modes nearest Γ also stand for the longer waves that the mesh misses, so their shares, and those of the lowest frequencies, depend on the mesh. The four-phonon rates are sampled at random, so the lifetime and share of a mode that is scattered mostly that way can be far off.", "Tunnelling between branches is in the conductivity, and is left out of the shares of the heat and of the medians.", "The grains' walls are taken to scatter every phonon. The values by axis within one grain include tunnelling.", "The crystal is taken as perfectly ordered, and any mixing of its elements on one kind of site, as in a solid solution, would usually lower the conductivity, and greatly if their masses differ widely.", "The heat capacity and the diffusivity too are the vibrations' alone.", "Wavevectors q are in the reciprocal axes of the conventional cell.", "The remaining notes are on the crystal's structure and ground state.", "In our tests on oxides, the gap in r²SCAN with a U missed measured ones by 0.5 eV on average, and was about as often too wide as too narrow.", "r²SCAN+U+rVV10 can choose the wrong magnetic order, or give one to a crystal that really has none."], "caution": "Some of these results are doubtful; see the notes after them.", "values": {"conductivity_W_per_m_K": 15, "conductivity_by_axis_W_per_m_K": {"a": 23, "b": 20, "c": 1.5}, "isotopically_pure_conductivity_W_per_m_K": 15, "conductivity_in_100_nm_grains_W_per_m_K": 8.8, "conductivity_by_axis_within_one_100_nm_grain_W_per_m_K": {"a": 14, "b": 12, "c": 0.74}, "frequency_below_which_heat_is_carried_in_100_nm_grains_cm-1": {"50%": 135, "90%": 402}, "percent_of_heat_by_the_lowest_three_branches_in_100_nm_grains": 48, "lattice_thermal_diffusivity_mm2_per_s": 7.2, "isochoric_heat_capacity_MJ_per_m3_K": 2.06, "heat_carriers": {"median_free_path_nm": 34, "median_speed_km_per_s": 3.3, "median_lifetime_ps": 11, "percent_of_heat_capacity_that_carries_half_the_heat": 1.9}, "heat_carriers_along_the_best_direction": {"median_speed_km_per_s": 3.0, "median_lifetime_ps": 9.1, "percent_of_heat_capacity_that_carries_half_the_heat": 1.5}, "heat_carriers_along_the_worst_direction": {"median_speed_km_per_s": 1.5, "median_lifetime_ps": 51, "percent_of_heat_capacity_that_carries_half_the_heat": 0.1}, "frequency_below_which_heat_is_carried_cm-1": {"50%": 72, "90%": 310}, "percent_of_heat_by_frequency_cm-1": {"0 to 50": 35, "50 to 100": 24, "100 to 150": 14, "150 to 200": 10, "200 to 250": 3, "250 to 300": 3, "300 to 350": 3, "350 to 400": 2, "400 to 450": 2, "over 450": 4}, "percent_of_heat_by_branch": {"1": 12, "2": 29, "3": 25, "4": 8, "5": 6, "6": 3, "7 to 18": 16}, "modes_that_carry_the_most_heat": [{"branch": 2, "at": "q = (0, 1/15, 0)", "equivalent_wavevectors": 2, "frequency_cm-1": 25, "speed_km_per_s": 4.2, "lifetime_ps": 560, "percent_of_heat": 5.6}, {"branch": 2, "at": "q = (1/19, 0, 0)", "equivalent_wavevectors": 2, "frequency_cm-1": 22, "speed_km_per_s": 4.1, "lifetime_ps": 600, "percent_of_heat": 4.8}, {"branch": 2, "at": "q = (1/19, 0, 1/7)", "equivalent_wavevectors": 4, "frequency_cm-1": 25, "speed_km_per_s": 3.8, "lifetime_ps": 200, "percent_of_heat": 2.7}, {"branch": 3, "at": "q = (1/19, 0, 0)", "equivalent_wavevectors": 2, "frequency_cm-1": 33, "speed_km_per_s": 6.2, "lifetime_ps": 110, "percent_of_heat": 2.1}, {"branch": 2, "at": "q = (0, 1/15, 1/7)", "equivalent_wavevectors": 4, "frequency_cm-1": 28, "speed_km_per_s": 3.8, "lifetime_ps": 140, "percent_of_heat": 2.0}, {"branch": 3, "at": "q = (1/19, 1/15, 1/7)", "equivalent_wavevectors": 8, "frequency_cm-1": 54, "speed_km_per_s": 5.6, "lifetime_ps": 38, "percent_of_heat": 2.0}, {"branch": 3, "at": "q = (1/19, 1/15, 0)", "equivalent_wavevectors": 4, "frequency_cm-1": 52, "speed_km_per_s": 5.8, "lifetime_ps": 60, "percent_of_heat": 1.9}, {"branch": 2, "at": "q = (0, 2/15, 1/7)", "equivalent_wavevectors": 4, "frequency_cm-1": 51, "speed_km_per_s": 3.8, "lifetime_ps": 85, "percent_of_heat": 0.9}], "heat_capacity_weighted_anharmonic_linewidth_percent_of_frequency": 1.4, "cubic_forces_at_classical_thermal_displacements_percent_of_harmonic": 16, "four_phonon_percent_of_heat_carrying_phonons_scattering": 21, "tunnelling_percent_of_conductivity": 1}, "structure": {"origin_choice": 2, "cell": {"a": 3.31, "b": 3.753, "c": 7.917}, "sites": [["V", "2a", 0.25, 0.25, 0.1166], ["O", "2b", 0.25, 0.75, 0.0457], ["Cl", "2b", 0.25, 0.75, 0.6687]], "relaxed_in": "r²SCAN+U+rVV10 (U = 1 eV on V)", "starting_structure": "a measured one from the Crystallography Open Database"}, "ground_state": {"method": "r²SCAN+U+rVV10", "program": "dft", "energy_above_hull_meV_per_atom": 0, "magnetic_order": "antiferromagnetic"}, "notes_on_the_results": {"notes": ["The forces are those of the antiferromagnetic state that was calculated, at 0 K. Its spins or orbitals then have less symmetry than the crystal, so the fit averages the force constants over their domains, and misses the harmonic forces by 2.9%. Heat that the spins carry is left out, and so is their scattering of phonons. That scattering would lower the lattice's part, above all where the spins are disordered. In our test at 300 K, MnF₂, MnO and MnTe, and NiO and Fe₂O₃ with a U, came out at 0.7 to 1.4 times their measured conductivities, but Cr₂O₃ at 3.4 times.", "The conductivity would be 39% higher without four-phonon scattering, and 3% lower in the relaxation-time approximation.", "Our own correction for the longest sound waves, which phono3py's mesh samples poorly, gives 10% of the conductivity.", "By the fitted force constants, the lowest optical mode at Γ is 91 cm⁻¹, moving the atoms mostly along b, with 99% of its kinetic energy on Cl; and the lowest mode of the waves that double the cell, at q = (0, 0, 1/2), is 26 cm⁻¹, moving the atoms mostly along b, with 56% of its kinetic energy on V, 26% on Cl and 18% on O. Under 40 cm⁻¹ the fit can be off by tens of cm⁻¹, and can hide a weak instability. A mode can be low because its atoms are heavy, so these shares needn't show which atom is held most loosely.", "A separate calculation of its harmonic spectrum, by frozen waves, found no imaginary mode at its own wavevectors.", "The remaining notes are on the crystal's structure and ground state.", "In its magnetic order, a distortion strains the crystal by up to 0.3%, which is averaged out in the structure that is given."]}, "run_times": {"this_property": ["Drawing of randomly displaced supercells: 2 s on 4 vCPUs (AMD EPYC).", "r²SCAN+U+rVV10 single point, 80 runs (spin-polarised): from 22 s (36 atoms, 12 k-points) to 85 s (60 atoms, 18 k-points) on 16 vCPUs, summing to 50 min.", "PBEsol+U single point, 4 runs (12 atoms, spin-polarised): from 7 s (36 k-points, light settings) to 10 s (63 k-points) on 4 vCPUs (AMD EPYC), summing to 33 s.", "PBEsol+U search for the lowest filling of the orbitals, 2 runs (12 atoms, 12 k-points, spin-polarised, light settings): 4 to 17 s each on 4 vCPUs (AMD EPYC).", "PBEsol+U relaxation, 3 runs (12 atoms, spin-polarised): from 7 s (48 k-points, 2 steps) to 14 s (192 k-points, 2 steps) on 16 vCPUs (AMD EPYC), summing to 35 s.", "PBEsol+U single point with band energies, 2 runs (12 atoms, 192 k-points, spin-polarised): 11 s (bands at 50 k-points) and 16 s (bands at 124 k-points) on 16 vCPUs (AMD EPYC).", "PBEsol+U DFPT permittivity and Born charges with their ground state (12 atoms, 72 k-points, further k-points of its own for the field's response, spin-polarised): 29 s on 16 vCPUs (AMD EPYC).", "phono3py and FourPhonon, phonon Boltzmann transport with three-phonon scattering and randomly sampled four-phonon processes, after a fit of force constants to given forces (6 atoms, 1,995 three-phonon q-points): 3.7 min on 16 vCPUs (AMD EPYC).", "Together these used 15 vCPU-hours."]}}